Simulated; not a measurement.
{"formula": "LiMgVF6", "space_group": "P4_2nm", "property": "relaxed structure and formation energy", "method": {"name": "r²SCAN+U (U = 1 eV on V)", "program": "dft", "known_error": "On oxides and halides with a U in our tests, it missed measured formation enthalpies by 0.03 eV per atom and volumes by 1% on average. Its competing phases and elements may have used any of our builds. Put on one zero, their energies agreed within 0.13 meV per atom in nine of ten, but about one magnetic run in fifty ended in another state."}, "notes": ["A learned potential took the relaxation's first steps, and DFT finished it. No distortion of lower symmetry was looked for, except any that an order of spins or orbitals brings, so the crystal may be unstable against one.", "The hull is built from a list of measured and predicted phases of these elements, in the same method. Most of those were relaxed by a learned potential and then loosely by DFT, which in a few left the potential's cell as it was.", "The energies of the metals with a U, and of O₂, F₂ and Cl₂, each have a shift that is fitted to measured formation enthalpies.", "In our tests on fluorides of Cr and Co, the method favoured the metal's higher valence by about 0.2 eV per metal atom, which bears on the energy above the hull.", "A label such as F1 counts that element's sites, in the structure's order.", "The formation energy is relative to bcc Li, hcp Mg, V's fitted energy and F₂'s fitted energy.", "Our list of phases has no other structure of this formula, so none was compared.", "In our tests on five chlorides and bromides, the gap in r²SCAN with a U was up to 1.5 eV too narrow. We have tested no fluoride, whose gap may be several eV too narrow.", "r²SCAN+U can choose the wrong magnetic order, or give one to a crystal that really has none."], "caution": "Some of these results are doubtful; see the notes after them.", "structure": {"cell": {"a": 4.618, "c": 9.098}, "sites": [["Li", "2a", 0, 0, 0], ["Mg", "2a", 0, 0, 0.3339], ["V", "2a", 0, 0, 0.6683], ["F", "4c", 0.1938, 0.1938, 0.504], ["F", "4c", 0.1984, 0.1984, 0.829], ["F", "4c", 0.2043, 0.2043, 0.1709]], "relaxed_in": "r²SCAN+U (U = 1 eV on V)", "before_relaxation": {"source": "a calculated one from the Alexandria database", "space_group": "P4_2nm", "cell": {"a": 4.707, "c": 9.268}, "sites": [["Li", "2a", 0, 0, 0], ["Mg", "2a", 0, 0, 0.3336], ["V", "2a", 0, 0, 0.6683], ["F", "4c", 0.1925, 0.1925, 0.5036], ["F", "4c", 0.1993, 0.1993, 0.8282], ["F", "4c", 0.2041, 0.2041, 0.1716]]}}, "values": {"formation_energy_eV_per_atom": -3.43, "energy_above_hull_meV_per_atom": 0, "band_gap_eV": 1.84, "gap_is_direct": false, "least_direct_gap_eV": 1.85, "density_g_per_cm3": 3.36, "volume_Å3_per_atom": 10.78, "magnetic_order": "ferromagnetic", "kind_of_order_is_decided_in_this_method": false, "net_moment_μB_per_formula_unit": 2.0, "dimensions_of_bonding": 3, "is_polar": true, "nearest_neighbours_Å": {"V–F": 1.93, "Mg–F": 1.97, "Li–F": 2.0}, "neighbours": {"Li": "6 F (2 at 2.00, 2 at 2.02 and 2 at 2.05 Å) [LiF₆ octahedron, angles 80 to 100°]", "Mg": "6 F (2 at 1.97, 2 at 1.99 and 2 at 2.00 Å) [MgF₆ octahedron, angles 79 to 99°]", "V": "6 F (2 at 1.93, 2 at 1.95 and 2 at 1.96 Å) [VF₆ octahedron, angles 81 to 98°]", "F1": "1 V at 1.96 Å, 1 Mg at 2.00 Å and 1 Li at 2.00 Å", "F2": "1 V at 1.95 Å, 1 Mg at 1.97 Å and 1 Li at 2.02 Å", "F3": "1 V at 1.93 Å, 1 Mg at 1.99 Å and 1 Li at 2.05 Å"}, "shortest_distances_of_other_pairs_Å": {"Li–V": 3.02, "Li–Mg": 3.04, "Mg–V": 3.04}, "lowest_mixture_of_other_formulas": [{"formula": "LiVF4", "space_group": "P2_1/c", "share_of_atoms": 0.667, "formation_energy_eV_per_atom": -3.208, "structure_is_from": "the Materials Project"}, {"formula": "MgF2", "space_group": "P4_2/mnm", "share_of_atoms": 0.333, "formation_energy_eV_per_atom": -3.849, "structure_is_from": "the Materials Project"}], "energy_above_that_mixture_meV_per_atom": -8}, "notes_on_the_results": {"notes": ["The lowest orders that were compared lie within 1 meV per magnetic atom of each other, so in this method the crystal would order only below about 10 K, if at all, unless other pairs of spins couple more strongly.", "Through its 6 F, Li shares edges with 1 Mg and 1 V, and corners with 4 Mg and 4 V. Through its 6 F, Mg shares edges with 1 Li and 1 V, and corners with 4 Li and 4 V. Through its 6 F, V shares edges with 1 Li and 1 Mg, and corners with 4 Li and 4 Mg.", "The relaxed crystal is itself among the listed phases, one from Alexandria.", "The magnetic order is undecided, since the lowest states are too close to rank with confidence.", "Occupations of the d shells' natural orbitals, out of 1 for each spin, with U = 1 eV on V: V, majority 0.99 × 2, 0.20, 0.19, 0.11 and minority 0.18, 0.17, 0.09, 0.07, 0.06.", "The electrons with a U may settle in several states, and this is the lowest that a search found in this cell.", "The band gap is indirect, from Z to a point near k = (0.36, 0, 0). Both edges of the gap belong to the majority spin. The least direct gap within one spin lies at Γ. Here k is in the reciprocal axes of the conventional cell."]}, "run_times": {"relaxation_and_ground_state": ["The learned potential PET-OMat, first guess at the structure, which DFT may not use (18 atoms): 9 s on 4 vCPUs (Intel Xeon).", "r²SCAN+U single point, 15 runs: from 7 s (18 atoms, 36 k-points, light settings) to 27 s (18 atoms, 192 k-points, spin-polarised) on 4 vCPUs (AMD EPYC), summing to 3.8 min.", "r²SCAN+U single point, 2 runs (spin-polarised): 15 s (18 atoms, 192 k-points) and 16 s (36 atoms, 32 k-points, light settings) on 16 vCPUs (AMD EPYC).", "r²SCAN+U search for the lowest filling of the orbitals, 2 runs (18 atoms, 18 k-points, spin-polarised, light settings): 9 to 63 s each on 4 vCPUs (AMD EPYC).", "r²SCAN+U relaxation (18 atoms, 75 k-points, spin-polarised, 8 steps): 17 s on 16 vCPUs (AMD EPYC).", "r²SCAN+U single point with band energies, 2 runs (18 atoms, 192 k-points, spin-polarised): 20 s (bands at 23 k-points) and 21 s (bands at 60 k-points) on 16 vCPUs.", "Together these used 44 vCPU-minutes."]}}